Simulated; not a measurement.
{"formula": "RbLiWO4", "space_group": "Cc", "property": "band gap", "method": {"name": "HSE06, without phonons or spin–orbit coupling, but for the values that name the coupling", "program": "dft"}, "notes": ["The change that spin–orbit coupling makes to the gap is from HSE06 made self-consistent with it.", "Coordinates of k are in the reciprocal axes of the conventional cell."], "structure": {"cell": {"a": 9.735, "b": 5.688, "c": 10.055, "beta": 110.97}, "sites": [["Rb", "4a", 0, 0.22, 0], ["Li", "4a", 0.1197, 0.2402, 0.371], ["W", "4a", 0.2446, 0.2498, 0.7469], ["O", "4a", 0.115, 0.0585, 0.7786], ["O", "4a", 0.2023, 0.454, 0.2745], ["O", "4a", 0.2363, 0.2122, 0.5686], ["O", "4a", 0.4253, 0.1842, 0.8664]], "relaxed_in": "r²SCAN", "starting_structure": "a calculated one from the Open Quantum Materials Database"}, "values": {"band_gap_eV": 6.46, "gap_type": "indirect, but nearly direct", "valence_top_at": "zone-boundary point k = (1, 0, 0)", "conduction_bottom_at": "Γ", "least_direct_gap_eV": 6.49, "least_direct_gap_at": "Γ", "band_gap_with_spin_orbit_eV": 6.46, "least_direct_gap_with_spin_orbit_eV": 6.49}, "ground_state": {"method": "r²SCAN", "program": "dft", "energy_above_hull_meV_per_atom": 0, "band_gap_eV": 5.49, "band_gap_with_spin_orbit_eV": 5.49, "magnetic_order": "none"}, "notes_on_the_results": {"on_the_method": {"known_error": "In our tests on 35 oxides of early transition metals to which it gave over 4 eV, HSE06's gap was always wider than the measured one, mostly an edge of absorption, by 1.0 eV on average."}}, "run_times": {"this_property": ["HSE06 single point with band energies, 2 runs (14 atoms): 10 s (15 k-points, bands at 1 k-point) and 22 s (24 k-points, bands at 3 k-points) on 16 vCPUs (Intel Xeon).", "HSE06+SOC single point with band energies (14 atoms, 15 k-points, bands at 1 k-point): 92 s on 16 vCPUs (Intel Xeon).", "Together these used 33 vCPU-minutes."]}}